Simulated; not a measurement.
{"formula": "ZnMn3Nb2O9", "space_group": "P3c1", "property": "orbital make-up of the electronic states", "method": {"name": "r²SCAN+U (U = 1.7 eV on Mn), with Löwdin's projections of the states", "program": "our DFT code", "known_error": "In our tests on eleven compounds of Cr to Ni, VASP's U, which acts on other orbitals than our DFT code's, gave the d states 1 to 9 points more of the valence edge, in one made the lowest empty state another band's, and moved the d states' centre up by up to 0.4 eV and the anion's p down by up to 0.6 in the five where those were compared, while another choice of orbitals often changes a share by 10 to 60% of itself."}, "notes": ["Our DFT code projects the states on free atoms' orbitals, made orthogonal by Löwdin's method, and our own script averages over energy, so counts and shares are approximate.", "A shell's centre is the mean energy of the middle 80% of its filled states, over all its element's atoms, and its marks are the means around their 10% and 90% points. Its count includes its share of the bonds, so a formally empty shell has one too.", "What a shell has below the lowest energy that is counted, as in the 2s bands of N, O and F, is left out, so its count can be short.", "In our tests against measurement (in arXiv:1505.05245 and arXiv:2007.11150), r²SCAN put the d states of Zn and Cd 1.6 to 3.2 eV too high.", "Energies are from the valence-band top, and states are counted down to −12 eV, or −17 for Zn 3d. A shell may have gaps between its marks, so its centre is a mean and needn't be a level. Weight in a distant band can pull a mark far out, and the centre too.", "The U lowers the filled states of the shell that it acts on and raises the empty ones, so these figures depend on its size.", "The shares of the highest filled and the lowest empty state are means over any states that are degenerate with them. Those within 0.3 eV can differ, since a flatter band nearby can outweigh that state.", "The rest of the states lies in shells that aren't named, such as most elements' outer s, or in no orbital, as between the atoms. Most metals' empty p shells aren't projected on, so their neighbours' counts and shares take in part of that weight.", "The remaining notes are on the crystal's structure and ground state.", "In our tests on oxides of divalent Mn or Ni, the gap in r²SCAN with a U was mostly too narrow, by up to 1.8 eV.", "r²SCAN+U can choose the wrong magnetic order, or give one to a crystal that really has none."], "structure": {"cell": {"a": 5.281, "c": 14.339}, "sites": [["Zn", "2a", 0, 0, 0], ["Mn", "2a", 0, 0, 0.2178], ["Mn", "2b", "1/3", "2/3", 0.1849], ["Mn", "2b", "1/3", "2/3", 0.4019], ["Nb", "2c", "2/3", "1/3", 0.0611], ["Nb", "2c", "2/3", "1/3", 0.3452], ["O", "6d", 0.0035, 0.3605, 0.289], ["O", "6d", 0.329, 0.0225, 0.6167], ["O", "6d", 0.3786, 0.0575, 0.9533]], "relaxed_in": "r²SCAN+U (U = 1.7 eV on Mn)", "starting_structure": "a calculated one from the Materials Project"}, "values": {"filled_shells": {"Zn 3d": {"electrons_per_atom": 9.9, "centre_eV": -5.42, "lower_mark_eV": -6.3, "upper_mark_eV": -3.3}, "Mn 3d": {"electrons_per_atom": 5.2, "centre_eV": -2.51, "lower_mark_eV": -5.1, "upper_mark_eV": -0.5}, "Nb 4d": {"electrons_per_atom": 2.6, "centre_eV": -4.97, "lower_mark_eV": -6.4, "upper_mark_eV": -2.0}, "O 2p": {"electrons_per_atom": 5.0, "centre_eV": -3.78, "lower_mark_eV": -6.0, "upper_mark_eV": -1.6}}, "shares_within_0.3_eV_of_the_valence_band_top_percent": {"Mn 3d": 47, "O 2p": 46, "Nb 4d": 2, "Zn 3d": 1, "the rest": 3}, "shares_within_0.3_eV_of_the_conduction_band_bottom_percent": {"Nb 4d": 58, "O 2p": 15, "Mn 3d": 3, "the rest": 24}, "shares_of_the_highest_filled_state_percent": {"O 2p": 51, "Mn 3d": 44, "Zn 3d": 1, "Nb 4d": 1, "the rest": 2}, "shares_of_the_lowest_empty_state_percent": {"Nb 4d": 54, "O 2p": 11, "Mn 3d": 2, "the rest": 33}, "other_spins_edge_below_the_valence_band_top_eV": 0.32, "other_spins_edge_above_the_conduction_band_bottom_eV": 0.16, "top_and_bottom_have_opposite_spins": false}, "ground_state": {"method": "r²SCAN+U", "program": "our DFT code", "energy_above_hull_meV_per_atom": 11, "magnetic_order": "ferrimagnetic"}, "run_times": {"this_property": ["Our DFT code, r²SCAN+U single point with density of states (30 atoms, 108 k-points, 576-point k-mesh for the density of states, spin-polarised): 2.4 min on 16 vCPUs (AMD EPYC)."]}}